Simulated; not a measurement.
{"material": "amorphous Si₁₄Ge₅Se₈₁", "nominal_atomic_percent": {"Ge": 5.0, "Se": 81.0, "Si": 14.0}, "how_its_cells_were_made": "A learned potential (a NEP) cooled 6 melts of about 100 atoms (starting temperature 1200 K) at 0.7 K/ps, under 0.3 GPa, and another, PET-MAD, annealed them. VASP, in r²SCAN+rVV10 without spin, then relaxed each glass's atoms and volume at 0 K. The melts were cooled under a load, which was chosen to bring six trial glasses near their measured densities. So fast a quench leaves more disorder than a real glass has, and the composition may really crystallise or unmix.", "cell": "Number 6 of 6. One cell's values scatter about the glass's.", "atoms_in_the_cell": {"Ge": 5, "Se": 81, "Si": 14}, "structure": {"method": "A learned potential's quench, last relaxed in r²SCAN+rVV10 by our DFT code.", "cubic_cell_side_angstrom": 14.49, "positions_angstrom": {"Ge": [[1.26, 10.9, 9.17], [3.61, 1.84, 11.25], [2.16, 5.94, 3.36], [0.37, 14.06, 8.1], [9.26, 9.26, 5.91]], "Se": [[1.32, 8.56, 0.19], [8.58, 4.41, 13.69], [9.32, 11.36, 4.79], [8.82, 2.01, 8.94], [4.99, 12.79, 10.49], [11.26, 6.1, 1.39], [10.71, 9.34, 7.79], [10.06, 11.22, 0.82], [4.39, 3.57, 4.82], [6.5, 8.8, 12.22], [12.58, 9.81, 6.41], [9.23, 0.44, 5.47], [10.57, 4.62, 5.49], [9.86, 2.78, 2.51], [4.12, 8.26, 5.29], [7.86, 12.0, 1.03], [4.19, 10.71, 14.23], [2.91, 14.45, 12.48], [13.4, 8.0, 9.66], [5.91, 5.12, 5.66], [14.24, 13.51, 13.9], [5.69, 13.68, 5.81], [13.48, 11.34, 9.76], [2.39, 12.82, 8.34], [11.02, 12.2, 13.41], [14.46, 2.04, 11.58], [3.95, 5.62, 1.77], [11.79, 2.3, 13.91], [6.56, 12.87, 12.22], [4.07, 12.13, 5.12], [8.98, 5.96, 4.48], [9.87, 11.25, 11.61], [2.75, 5.0, 14.29], [11.39, 4.07, 10.76], [7.5, 2.91, 2.75], [4.53, 10.56, 9.99], [4.7, 3.65, 8.64], [10.38, 5.43, 7.74], [12.4, 0.77, 2.34], [8.54, 13.03, 10.92], [6.27, 7.05, 13.78], [10.02, 8.02, 4.04], [7.85, 7.57, 0.94], [8.3, 1.03, 14.01], [5.75, 6.97, 4.16], [12.02, 2.08, 7.52], [4.6, 1.35, 9.14], [4.05, 8.72, 0.77], [14.06, 6.35, 6.34], [14.48, 4.95, 8.25], [5.46, 2.98, 12.3], [10.54, 7.52, 12.75], [7.53, 5.54, 10.44], [13.34, 9.11, 0.2], [3.94, 6.17, 11.23], [0.77, 6.54, 9.74], [7.79, 13.69, 2.69], [10.95, 1.93, 11.75], [4.59, 12.55, 1.5], [2.24, 8.26, 3.89], [6.97, 12.7, 7.54], [2.36, 4.64, 5.35], [10.51, 13.08, 8.15], [13.68, 13.68, 10.12], [4.92, 1.31, 1.03], [0.1, 5.59, 2.27], [1.13, 1.95, 0.8], [7.78, 9.19, 9.08], [2.24, 0.85, 5.66], [1.82, 3.46, 11.23], [7.18, 8.52, 6.85], [0.79, 13.15, 2.95], [4.84, 10.95, 3.25], [1.51, 9.41, 7.31], [2.47, 10.13, 11.06], [13.84, 5.73, 13.18], [13.64, 13.25, 6.22], [13.69, 1.89, 3.97], [1.09, 1.77, 7.52], [4.54, 7.34, 9.24], [4.14, 0.16, 2.92]], "Si": [[13.99, 8.37, 7.46], [9.53, 6.34, 14.44], [5.46, 4.52, 10.66], [12.34, 7.18, 14.13], [8.97, 12.88, 6.44], [7.16, 1.04, 1.48], [10.15, 0.77, 7.54], [9.69, 2.71, 0.23], [0.97, 0.85, 13.29], [6.6, 7.61, 10.23], [0.91, 6.3, 0.24], [10.62, 3.42, 8.74], [14.4, 0.12, 1.41], [0.31, 0.02, 4.72]]}}, "density": {"method": "The volume that VASP's r²SCAN+rVV10 gave after the learned potential's quench.", "known_error": "It was about 4% under the measured density in 32 chalcogenide glasses and films.", "g_per_cm3": 3.9}, "thermal_conductivity": {"method": "Calculated by the harmonic theory of Allen and Feldman, in r²SCAN+rVV10 without spin, by our plane-wave PAW DFT code. That relaxed the cell's atoms again at its volume, to 0.003 eV/Å, and found its force constants by perturbation theory, at 300 eV and Γ. They were interpolated to 4×4×4 wavevectors, with the long-ranged forces of the Born charges. A mode's diffusivity sums its couplings to the others by the heat flux, and we gave that sum's delta function a Gaussian's standard deviation of 0.4 meV, which is four spacings of the lower half of the modes. The modes have Bose–Einstein statistics, and the structure is frozen at every temperature. Anharmonicity, the long free paths of sound waves, any electrons' heat and a film's interfaces are left out.", "known_error": "It usually reads low, and it failed its check on changes. For about 35 chalcogenide glasses and films at room temperature, it gave a median of about 0.75 of the measured value, and 0.6 to 1.15 for eight in ten. Most bulk selenides read about 0.7, as did Ge₂Sb₂Te₅, the best-measured film, while one laboratory's films and two Te-rich glasses mostly read high. It followed the changes among bulk Ge–Ga–Se glasses, but among like tellurides it did worse than assuming none. Other temperatures are unchecked, and many such glasses soften or crystallise below 600 K.", "at_300_k_w_per_m_k": 0.122, "along_x_y_and_z_at_300_k_w_per_m_k": [0.137, 0.117, 0.111], "by_temperature_w_per_m_k": {"100 K": 0.111, "150 K": 0.117, "200 K": 0.119, "250 K": 0.121, "300 K": 0.122, "400 K": 0.123, "500 K": 0.123, "600 K": 0.124}}, "dielectric_response": {"method": "Perturbation theory in r²SCAN+rVV10 by our DFT code, on one shifted k-point, with the ions' part from the harmonic modes at Γ. One soft mode can dominate that part in a cell.", "known_error": "These weren't checked against measurements, and defect levels in a quenched cell's gap can inflate them. In 99 chalcogenide cells the electronic constant was a median 6% above that of a method in VASP, and the static one 9%. In this cell, the program warned that the k-points may be too few for this response.", "electronic_dielectric_constant": 6.27, "static_dielectric_constant": 10.7, "mean_born_charges_e": {"Ge": 2.27, "Se": -0.55, "Si": 2.36}}, "run_times": ["r²SCAN+rVV10 relaxation, perturbation theory with a field and Allen–Feldman sums in our DFT code (100 atoms): 1,200 s on 16 vCPUs (AMD EPYC)."]}